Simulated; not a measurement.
{"formula": "Pd7InSb2P2", "space_group": "I4/mmm", "property": "relaxed structure and formation energy", "method": {"name": "r²SCAN", "program": "dft", "known_error": "On compounds other than oxides and halides in our tests, it missed measured formation enthalpies by 0.06 eV per atom and volumes by 1.6% on average. Its competing phases and elements may have used any of our builds. Put on one zero, their energies agreed within 0.13 meV per atom in nine of ten, but about one magnetic run in fifty ended in another state."}, "notes": ["A learned potential took the relaxation's first steps, and DFT finished it. No distortion of lower symmetry was looked for, except any that an order of spins or orbitals brings, so the crystal may be unstable against one.", "The values with spin–orbit coupling rest on a further run, with no atom moved. All the others leave it out.", "The hull is built from a list of measured and predicted phases of these elements, in the same method. Most of those were relaxed by a learned potential and then loosely by DFT, which in a few left the potential's cell as it was.", "In our tests the cohesive energies of 22 transition metals missed by 0.4 eV per atom on average, and a compound carries its elements' errors in proportion.", "The states at the Fermi level are averaged over about 0.1 eV.", "A label such as Pd1 counts that element's sites, in the structure's order.", "Our list of phases has no other structure of this formula, so none was compared."], "values": {"formation_energy_eV_per_atom": -0.448, "energy_above_hull_meV_per_atom": 82, "cohesive_energy_eV_per_atom": 4.03, "band_gap_eV": 0.0, "states_at_fermi_level_per_eV_per_atom": 0.31, "unenhanced_sommerfeld_coefficient_mJ_per_K2_per_mol_of_atoms": 0.74, "density_g_per_cm3": 8.68, "volume_Å3_per_atom": 18.58, "magnetic_order": "none", "formation_energy_with_spin_orbit_eV_per_atom": -0.444, "band_gap_with_spin_orbit_eV": 0.0, "states_at_fermi_level_with_spin_orbit_per_eV_per_atom": 0.32, "dimensions_of_bonding": 3, "is_polar": false, "nearest_neighbours_Å": {"Pd–P": 2.33, "Pd–Sb": 2.7, "Pd–In": 2.75}, "neighbours": {"Pd1": "4 In at 2.75 Å and 8 Pd at 2.90 Å [cuboctahedron]", "Pd2": "1 P at 2.34 Å and 5 Sb (1 at 2.70 and 4 at 2.80 Å)", "Pd3": "2 P at 2.33 Å (113° apart), 6 Pd (4 at 2.75 and 2 at 2.90 Å) and 2 In at 2.90 Å", "In": "12 Pd (4 at 2.75 and 8 at 2.90 Å) [cuboctahedron]", "Sb": "5 Pd (1 at 2.70 and 4 at 2.80 Å) [square pyramid]", "P": "5 Pd (4 at 2.33 and 1 at 2.34 Å)"}, "shortest_distances_of_other_pairs_Å": {"Sb–Sb": 3.52, "In–In": 3.89}, "lowest_mixture_of_other_formulas": [{"formula": "Pd5InP", "space_group": "P4/mmm", "share_of_atoms": 0.5, "formation_energy_eV_per_atom": -0.603, "structure_is_from": "the Materials Project"}, {"formula": "PdSb", "space_group": "P6_3/mmc", "share_of_atoms": 0.286, "formation_energy_eV_per_atom": -0.429, "structure_is_from": "the Materials Project"}, {"formula": "PdP2", "space_group": "C2/c", "share_of_atoms": 0.143, "formation_energy_eV_per_atom": -0.497, "structure_is_from": "the Materials Project"}, {"formula": "Pd3InSb2", "space_group": "Cmcm", "share_of_atoms": 0.071, "formation_energy_eV_per_atom": -0.491, "structure_is_from": "Alexandria"}], "energy_above_that_mixture_meV_per_atom": 82}, "structure": {"cell": {"a": 3.886, "c": 29.519}, "sites": [["Pd", "2a", 0, 0, 0], ["Pd", "4e", 0, 0, 0.1955], ["Pd", "8g", 0, 0.5, 0.0728], ["In", "2b", 0, 0, 0.5], ["Sb", "4e", 0, 0, 0.2871], ["P", "4e", 0, 0, 0.1163]], "relaxed_in": "r²SCAN", "before_relaxation": {"source": "a calculated one from the Alexandria database", "space_group": "I4/mmm", "cell": {"a": 3.919, "c": 29.694}, "sites": [["Pd", "2a", 0, 0, 0], ["Pd", "4e", 0, 0, 0.1956], ["Pd", "8g", 0, 0.5, 0.0732], ["In", "2b", 0, 0, 0.5], ["Sb", "4e", 0, 0, 0.2875], ["P", "4e", 0, 0, 0.1167]]}}, "notes_on_the_results": {"notes": ["The formation energy is relative to fcc Pd (ferromagnetic in r²SCAN, unlike the real metal; the moments lower that metal by about 10 meV per Pd atom), tetragonal In, rhombohedral Sb and black P (measured enthalpies usually start from red P or else from white P, which lies higher).", "No lower state came from starting with parallel or opposed spins."]}, "run_times": {"relaxation_and_ground_state": ["The learned potential PET-MAD, first guess at the structure, which DFT may not use (12 atoms): 12 s on 4 vCPUs (Intel Xeon).", "r²SCAN single point, 8 runs (12 atoms): from 10 s (243 k-points, light settings) to 23 s (243 k-points, spin-polarised, light settings) on 4 vCPUs (Intel Xeon), summing to 2.1 min.", "r²SCAN single point, 3 runs (24 atoms, 100 k-points, spin-polarised, light settings): 21 to 50 s each on 16 vCPUs (Intel Xeon), summing to 1.7 min.", "r²SCAN relaxation (12 atoms, 200 k-points, 5 steps): 16 s on 16 vCPUs (Intel Xeon).", "r²SCAN single point with band energies (12 atoms, 200 k-points, bands at 119 k-points): 18 s on 16 vCPUs (Intel Xeon).", "r²SCAN single point with density of states (12 atoms, 81 k-points, 648-point k-mesh for the density of states): 15 s on 4 vCPUs (Intel Xeon).", "r²SCAN+SOC single point with density of states (12 atoms, 81 k-points, 648-point k-mesh for the density of states): 33 s on 16 vCPUs (Intel Xeon).", "Together these used 55 vCPU-minutes."]}}